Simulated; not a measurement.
{"formula": "Li3CeBi2S6", "space_group": "C2/m", "property": "a calculation that gave no result", "of": {"calculation": "an absorption spectrum", "settings": {"gap": "HSE06", "wavelength": 589, "thickness": 500}}, "method": {"name": "an absorption spectrum, for the crystal as relaxed in r²SCAN", "program": "dft"}, "notes": ["The remaining notes are on the crystal's structure and ground state.", "r²SCAN leaves the 4f electron of trivalent Ce at the Fermi level, which can make an insulator a metal. A partly filled 4f shell has several states in r²SCAN, and a calculation can end in one that is up to 0.1 eV per atom above the lowest.", "The ground state leaves out spin–orbit coupling, which may narrow its gap.", "r²SCAN can choose the wrong magnetic order, or give one to a crystal that really has none."], "caution": "The crystal's structure or ground state is in some doubt; see the notes after the results.", "structure": {"cell": {"a": 6.942, "b": 12.079, "c": 6.677, "beta": 109.67}, "sites": [["Li", "2a", 0, 0, 0], ["Li", "4g", 0, 0.3149, 0], ["Ce", "2d", 0, 0.5, 0.5], ["Bi", "4h", 0, 0.1649, 0.5], ["S", "4i", 0.2449, 0, 0.7582], ["S", "8j", 0.2472, 0.1679, 0.2405]], "relaxed_in": "r²SCAN", "starting_structure": "a calculated one from the Alexandria database"}, "ground_state": {"method": "r²SCAN", "program": "dft", "energy_above_hull_meV_per_atom": 8, "magnetic_order": "ferromagnetic", "kind_of_order_is_decided_in_this_method": false}, "notes_on_the_results": {"notes": ["The electrons settled in another state when the spectrum was calculated.", "The remaining notes are on the crystal's structure and ground state.", "The magnetic order is undecided, since the lowest states are too close to rank with confidence.", "The magnetic order is in doubt, since the runs that ranked the orders may have filled the orbitals differently.", "Beside the open 4f shell of trivalent Ce, the gap in r²SCAN usually opens at the 4f levels, and one of this size was typically a third of HSE06's in our tests."]}, "run_times": {"this_calculation": ["r²SCAN single point with independent-particle optics (12 atoms, 135 k-points, 1 k-point for the optics, 30 empty bands, spin-polarised): 51 s on 16 vCPUs (Intel Xeon)."]}}